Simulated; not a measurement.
{"formula": "BaAg2TiO4", "space_group": "I222", "property": "Bader charges", "method": {"name": "r²SCAN, with Bader's analysis of the density", "program": "our DFT code", "known_error": "In our tests on over 100 crystals, our DFT code's and VASP's mean charges of an element differed by 0.01 e in the median, and by about 0.3 e at most, in perchlorates, where our DFT code's match a calculation with all the electrons."}, "notes": ["A Bader charge is not an oxidation state: in a salt it's usually smaller, and in an alloy it also counts how the atoms share the space.", "Our own script averages the atoms' charges, and gives any maximum of the density on a bond between two like atoms of a non-metal or metalloid to those atoms.", "The remaining notes are on the crystal's structure and ground state.", "r²SCAN puts Cu's and Ag's filled d levels too high, so such a compound's gap is typically 0.8 to 1.5 eV too narrow, and can close."], "structure": {"cell": {"a": 5.827, "b": 6.066, "c": 7.119}, "sites": [["Ag", "4i", 0, 0, 0.2919], ["Ba", "2b", 0.5, 0, 0], ["Ti", "2d", 0, 0.5, 0], ["O", "8k", 0.1742, 0.3238, 0.1533]], "relaxed_in": "r²SCAN", "starting_structure": "a calculated one from the Alexandria database"}, "values": {"mean_charges_e": {"Ag": 0.57, "Ba": 1.58, "Ti": 2.18, "O": -1.23}, "mean_basin_volumes_Å3": {"Ag": 18.6, "Ba": 23.5, "Ti": 8.2, "O": 14.2}}, "ground_state": {"method": "r²SCAN", "program": "our DFT code", "energy_above_hull_meV_per_atom": 102, "magnetic_order": "none"}, "run_times": {"this_property": ["Our DFT code, r²SCAN single point with Bader charges (8 atoms, 288 k-points): 19 s on 4 vCPUs (AMD EPYC)."]}}